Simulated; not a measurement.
{"material": "amorphous Hf₆₄Sr₂₂Sc₁₄ oxynitride with 18% N", "nominal_atomic_percent": {"Hf": 24.91, "N": 10.99, "O": 50.08, "Sc": 5.45, "Sr": 8.56}, "how_its_cells_were_made": "The learned potential PET-MAD-S 1.6 cooled 6 melts of about 98 atoms (starting temperature 4300 to 4500 K) at 96 to 99 K/ps, with its pressure corrected to DFT's, to 45% of their starting temperature, and then to 300 K in a few ps. VASP, in r²SCAN+rVV10 without spin, then relaxed each glass's atoms and volume at 0 K. Springs kept the hot anions from pairing. So fast a quench leaves more disorder than a real glass has, and the composition may really crystallise or unmix.", "cell": "Number 6 of 6. One cell's values scatter about the glass's.", "atoms_in_the_cell": {"Hf": 23, "N": 10, "O": 48, "Sc": 6, "Sr": 8}, "structure": {"method": "A learned potential's quench, last relaxed in r²SCAN+rVV10 by our DFT code.", "cubic_cell_side_angstrom": 10.909, "positions_angstrom": {"Hf": [[0.42, 7.73, 8.1], [10.38, 4.49, 6.64], [5.02, 7.33, 5.13], [10.83, 1.82, 8.58], [7.95, 0.6, 10.59], [7.67, 6.64, 7.68], [10.63, 5.48, 2.73], [7.72, 3.0, 8.25], [8.24, 1.77, 5.14], [10.39, 5.5, 9.83], [9.14, 9.92, 7.99], [4.55, 7.33, 2.06], [3.63, 3.91, 2.53], [10.1, 0.07, 2.22], [3.14, 10.01, 6.44], [2.78, 0.68, 3.61], [1.11, 2.59, 0.7], [2.56, 2.15, 6.42], [5.37, 2.24, 4.57], [6.78, 5.27, 3.55], [10.89, 10.45, 5.46], [5.87, 9.25, 9.79], [1.86, 8.55, 3.07]], "N": [[0.77, 5.71, 7.72], [9.22, 6.9, 9.0], [4.92, 4.31, 4.35], [1.01, 3.06, 7.42], [6.19, 7.34, 3.44], [6.82, 4.76, 8.21], [3.41, 7.44, 3.89], [1.87, 9.83, 4.8], [3.95, 0.83, 5.36], [4.2, 5.51, 1.39]], "O": [[4.9, 9.04, 6.17], [3.34, 10.09, 2.47], [10.66, 9.34, 9.25], [6.59, 6.08, 5.8], [9.64, 1.55, 3.73], [5.95, 7.44, 8.78], [1.83, 4.95, 2.39], [9.98, 5.87, 0.86], [7.68, 8.67, 6.96], [0.07, 4.46, 4.73], [9.14, 2.83, 6.61], [2.76, 0.61, 7.7], [1.21, 4.28, 10.34], [4.06, 6.19, 6.66], [10.38, 8.76, 6.58], [9.63, 3.71, 8.96], [8.8, 5.59, 3.48], [8.58, 0.05, 6.21], [1.04, 1.29, 5.16], [3.95, 9.23, 9.33], [6.81, 4.84, 1.67], [0.92, 7.07, 10.08], [8.86, 1.0, 8.78], [2.24, 8.39, 7.48], [7.99, 9.64, 9.73], [5.97, 0.11, 0.05], [3.03, 2.79, 0.9], [8.3, 10.43, 1.49], [9.73, 1.41, 0.55], [2.64, 7.79, 1.26], [0.37, 9.51, 1.6], [7.07, 2.44, 10.11], [1.12, 1.24, 2.36], [6.5, 2.53, 6.52], [10.67, 3.51, 2.05], [9.87, 9.83, 3.89], [0.43, 7.17, 3.57], [3.46, 5.84, 9.53], [9.14, 5.98, 6.42], [6.65, 0.54, 4.55], [3.76, 3.45, 7.45], [6.02, 10.8, 8.2], [7.28, 3.08, 3.9], [10.86, 0.26, 7.39], [1.19, 1.35, 10.05], [4.5, 1.8, 2.84], [2.5, 3.01, 4.23], [5.7, 8.27, 0.64]], "Sc": [[2.22, 4.5, 8.49], [0.48, 2.7, 3.83], [3.9, 7.38, 8.34], [2.35, 5.96, 0.41], [6.52, 10.33, 6.4], [5.43, 4.57, 6.64]], "Sr": [[5.9, 5.45, 10.48], [1.86, 9.66, 10.56], [8.88, 7.74, 4.73], [5.92, 10.32, 2.36], [8.35, 3.16, 1.66], [4.51, 1.42, 9.42], [2.23, 5.64, 5.05], [9.44, 8.27, 0.29]]}}, "density": {"method": "The volume that VASP's r²SCAN+rVV10 gave after the learned potential's quench.", "known_error": "It was 4% from the measured density (root mean square) in 45 oxide glasses and dense films.", "g_per_cm3": 7.65}, "thermal_conductivity": {"method": "Calculated by the harmonic theory of Allen and Feldman, in r²SCAN+rVV10 without spin, by our plane-wave PAW DFT code. That relaxed the cell's atoms again at its volume, to 0.003 eV/Å, and found its force constants by perturbation theory, at 500 eV and Γ. They were interpolated to 4×4×4 wavevectors, with the long-ranged forces of the Born charges. A mode's diffusivity sums its couplings to the others by the heat flux, and we gave that sum's delta function a Gaussian's standard deviation of 1.1 meV, which is four spacings of the lower half of the modes. The modes have Bose–Einstein statistics, and the structure is frozen at every temperature. Anharmonicity, the long free paths of sound waves, any electrons' heat and a film's interfaces are left out.", "known_error": "It usually reads low, and it failed its check on films. For about 55 bulk oxide glasses at room temperature, it gave a median 0.8 of the measured value, and 0.65 to 1.1 for eight in ten. About a quarter of those were measured as diffusivities, which we multiplied by our own heat capacities. For 19 oxide and nitride films the median was 0.8 too, but that range was 0.5 to 1.6, and it predicted the changes between one laboratory's films no better than assuming none. In–Zn and In–Ga–Zn oxides read 0.45 to 0.75, and no oxide of Hf or Zr could be checked. Other temperatures are nearly unchecked, and the cold values can be much lower still, as Si₃N₄'s was at 100 K.", "at_300_k_w_per_m_k": 0.729, "along_x_y_and_z_at_300_k_w_per_m_k": [0.718, 0.759, 0.71], "by_temperature_w_per_m_k": {"100 K": 0.379, "150 K": 0.512, "200 K": 0.61, "250 K": 0.68, "300 K": 0.729, "400 K": 0.789, "500 K": 0.822, "600 K": 0.841}}, "dielectric_response": {"method": "Perturbation theory in r²SCAN+rVV10 by our DFT code, on a shifted 2×2×2 mesh, with the ions' part from the harmonic modes at Γ. One soft mode can dominate that part in a cell.", "known_error": "These weren't themselves checked against measurements. In 356 oxide cells both constants were a median 2% above those of a method in VASP, whose static constant erred by about 25% against measured oxides. That one was 1.6 to 1.8 times too high for five of nine films with much La or Zr, and only 0.4 to 0.6 of the four highest measured constants, those of Nb₂O₅, SrTa₂O₆, LaLuO₃ and a bismuth borate.", "electronic_dielectric_constant": 4.5, "static_dielectric_constant": 23.7, "mean_born_charges_e": {"Hf": 4.73, "N": -3.07, "O": -2.52, "Sc": 3.63, "Sr": 2.63}}, "run_times": ["r²SCAN+rVV10 relaxation, perturbation theory with a field and Allen–Feldman sums in our DFT code (95 atoms): 678 s on 16 vCPUs (AMD EPYC)."]}